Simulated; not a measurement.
{"series": "Permittivity and gap: perovskite ATiO₃ with 1 Na for A and 1 Nb for Ti in 8 formula units, with its cations in a quasi-random order, stress-free", "what_changes": "A", "about": "These values are gathered from the members' own records, and the series may have further members that aren't given here. A pair of members is compared in the methods that have both. The methods disagree on it if two put it in opposite orders, each by more than any stated margin, and it's otherwise too close to tell if one is within that margin. Signs are counted likewise. A percentage is null where the mean size is within the margin. Agreement between methods doesn't show that they're right.", "quantities": [{"quantity": "1000 over the mean static permittivity", "methods_and_checks": [{"for": ["Ba"], "about": "DFT in VASP at 0 K, in small ordered cells, from structures that the learned potential PET-MAD proposed. Each functional has its own relaxations. A ferroelectric cell's permittivity is that of one frozen domain. So a dopant or strain that makes it more polar can lower it here, and yet raise it at room temperature, by bringing the Curie point nearer. No such permittivity has a check against measurements. Of the checks against measurements that bear on such cells, r²SCAN+rVV10 passed 2 and missed 3, as the members' records say. It missed the check of changes with doping and alloying. A doped cell is one arrangement in one shape of cell, either of which can decide the sign of a change."}, {"for": ["Ca"], "about": "DFT in VASP at 0 K, in small ordered cells, from structures that the learned potential PET-MAD proposed. Each functional has its own relaxations. A ferroelectric cell's permittivity is that of one frozen domain. So a dopant or strain that makes it more polar can lower it here, and yet raise it at room temperature, by bringing the Curie point nearer. No such permittivity has a check against measurements. Of the checks against measurements that bear on such cells, r²SCAN+rVV10 passed 2 and missed 3, as the members' records say. It missed the check of changes with doping and alloying. A doped cell is one arrangement in one shape of cell, either of which can decide the sign of a change. Undoped CaTiO₃'s permittivity in r²SCAN+rVV10 is about 290 to 590 along its axes, against a measured 170 at room temperature (quoted by Železný and others)."}, {"for": ["Sr"], "about": "DFT in VASP at 0 K, in small ordered cells, from structures that the learned potential PET-MAD proposed. Each functional has its own relaxations. A ferroelectric cell's permittivity is that of one frozen domain. So a dopant or strain that makes it more polar can lower it here, and yet raise it at room temperature, by bringing the Curie point nearer. No such permittivity has a check against measurements. Of the checks against measurements that bear on such cells, r²SCAN+rVV10 passed 2 and missed 3, as the members' records say. It missed the check of changes with doping and alloying. A doped cell is one arrangement in one shape of cell, either of which can decide the sign of a change. Undoped SrTiO₃ is slightly ferroelectric here in r²SCAN+rVV10 and PBEsol, but not in the LDA, so a change that undoes this can raise its permittivity. The real crystal isn't polar even when cold, because of its ions' quantum motion, which is left out here."}], "members": [{"member": "Ba", "note": "By formal charges, its ions' shifts give a polarisation in µC/cm² of 21.5 in r²SCAN+rVV10, 21.1 in PBEsol and 17.6 in the LDA. Its own record lists a doubt.", "r²SCAN+rVV10": 14.1, "PBEsol": 14.0, "LDA": 12.5}, {"member": "Ca", "note": "By formal charges, its ions' shifts give a polarisation in µC/cm² of 12 in r²SCAN+rVV10, 13.2 in PBEsol and 9.2 in the LDA. Its own record lists a doubt.", "r²SCAN+rVV10": 4.9, "PBEsol": 4.7, "LDA": 6.2}, {"member": "Sr", "note": "By formal charges, its ions' shifts give a polarisation in µC/cm² of 14.3 in r²SCAN+rVV10, 15.9 in PBEsol and 11.4 in the LDA. Its own record lists a doubt.", "r²SCAN+rVV10": 7.0, "PBEsol": 7.3, "LDA": 5.6}], "agreement": {"margin": 0.4, "all methods": {"on_each_member's_sign": {"agree": 3, "disagree": 0}, "on_each_pair's_order": {"agree": 2, "disagree": 1}}, "PBEsol against r²SCAN+rVV10": {"on_each_member's_sign": {"agree": 3, "disagree": 0}, "on_each_pair's_order": {"agree": 3, "disagree": 0}, "mean_difference": 0.0, "mean_absolute_difference_as_percent_of_the_mean_size": 2.3, "mean_absolute_difference_in_changes_between_members_as_percent_of_their_mean_size": 5.4}, "LDA against r²SCAN+rVV10": {"on_each_member's_sign": {"agree": 3, "disagree": 0}, "on_each_pair's_order": {"agree": 2, "disagree": 1}, "mean_difference": -0.567, "mean_absolute_difference_as_percent_of_the_mean_size": 16.5, "mean_absolute_difference_in_changes_between_members_as_percent_of_their_mean_size": 31.5}}}, {"quantity": "the permittivity between fields of ±1 MV/cm along the most polarisable axis", "methods_and_checks": ["DFT in VASP at 0 K, in small ordered cells, from structures that the learned potential PET-MAD proposed. Each functional has its own relaxations. Of the checks against measurements that bear on such cells, r²SCAN+rVV10 passed none and missed 1, as the members' records say. A doped cell is one arrangement in one shape of cell, either of which can decide the sign of a change."], "members": [{"member": "Ba", "note": "The field switches it in the LDA. Its own record lists a doubt.", "r²SCAN+rVV10": 71.5, "PBEsol": 74.6, "LDA": 250.0}, {"member": "Ca", "note": "The field switches it in r²SCAN+rVV10 and PBEsol. Its own record lists a doubt.", "r²SCAN+rVV10": 162.0, "PBEsol": 172.0, "LDA": 136.0}, {"member": "Sr", "note": "The field switches it in every functional. Its own record lists a doubt.", "r²SCAN+rVV10": 228.0, "PBEsol": 244.0, "LDA": 212.0}], "agreement": {"margin": 6.4, "all methods": {"on_each_member's_sign": {"agree": 3, "disagree": 0}, "on_each_pair's_order": {"agree": 1, "disagree": 2}}, "PBEsol against r²SCAN+rVV10": {"on_each_member's_sign": {"agree": 3, "disagree": 0}, "on_each_pair's_order": {"agree": 3, "disagree": 0}, "mean_difference": 9.7, "mean_absolute_difference_as_percent_of_the_mean_size": 6.3, "mean_absolute_difference_in_changes_between_members_as_percent_of_their_mean_size": 8.2}, "LDA against r²SCAN+rVV10": {"on_each_member's_sign": {"agree": 3, "disagree": 0}, "on_each_pair's_order": {"agree": 1, "disagree": 2}, "mean_difference": 45.5, "mean_absolute_difference_as_percent_of_the_mean_size": 47.8, "mean_absolute_difference_in_changes_between_members_as_percent_of_their_mean_size": 130.7}}}, {"quantity": "the gap, in eV", "methods_and_checks": ["DFT in VASP at 0 K, in small ordered cells, from structures that the learned potential PET-MAD proposed. Each functional has its own relaxations, but for the hybrids and any G₀W₀, which are on the r²SCAN+rVV10 structures. Of the checks against measurements that bear on such cells, HSE06 passed 1 and missed none, as the members' records say. A doped cell is one arrangement in one shape of cell, either of which can decide the sign of a change."], "members": [{"member": "Ba", "note": "Its own record lists a doubt.", "r²SCAN+rVV10": 2.52, "PBEsol": 2.12, "LDA": 2.0, "HSE06": 3.59, "dielectric-dependent hybrid": 3.63}, {"member": "Ca", "note": "Its own record lists a doubt.", "r²SCAN+rVV10": 2.82, "PBEsol": 2.45, "LDA": 2.44, "HSE06": 3.97, "dielectric-dependent hybrid": 3.93}, {"member": "Sr", "note": "Its own record lists a doubt.", "r²SCAN+rVV10": 2.34, "PBEsol": 1.98, "LDA": 1.91, "HSE06": 3.42, "dielectric-dependent hybrid": 3.42}], "agreement": {"margin": 0.02, "all methods": {"on_each_member's_sign": {"agree": 3, "disagree": 0}, "on_each_pair's_order": {"agree": 3, "disagree": 0}}, "PBEsol against r²SCAN+rVV10": {"on_each_member's_sign": {"agree": 3, "disagree": 0}, "on_each_pair's_order": {"agree": 3, "disagree": 0}, "mean_difference": -0.377, "mean_absolute_difference_as_percent_of_the_mean_size": 14.7, "mean_absolute_difference_in_changes_between_members_as_percent_of_their_mean_size": 8.3}, "LDA against r²SCAN+rVV10": {"on_each_member's_sign": {"agree": 3, "disagree": 0}, "on_each_pair's_order": {"agree": 3, "disagree": 0}, "mean_difference": -0.443, "mean_absolute_difference_as_percent_of_the_mean_size": 17.3, "mean_absolute_difference_in_changes_between_members_as_percent_of_their_mean_size": 29.2}, "HSE06 against r²SCAN+rVV10": {"on_each_member's_sign": {"agree": 3, "disagree": 0}, "on_each_pair's_order": {"agree": 3, "disagree": 0}, "mean_difference": 1.1, "mean_absolute_difference_as_percent_of_the_mean_size": 43.0, "mean_absolute_difference_in_changes_between_members_as_percent_of_their_mean_size": 16.7}, "dielectric-dependent hybrid against r²SCAN+rVV10": {"on_each_member's_sign": {"agree": 3, "disagree": 0}, "on_each_pair's_order": {"agree": 3, "disagree": 0}, "mean_difference": 1.1, "mean_absolute_difference_as_percent_of_the_mean_size": 43.0, "mean_absolute_difference_in_changes_between_members_as_percent_of_their_mean_size": 6.3}}}]}